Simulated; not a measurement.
{"series": "Responses to fields and strains: Hf0.5Zr0.5O2 with 2n Y on cation sites and n anion vacancies, in a cell of 32 formula units, as a (001) film at -2% strain", "what_changes": "the number n", "about": "These values are gathered from the members' own records, and the series may have further members that aren't given here. A pair of members is compared in the methods that have both. The methods disagree on it if two put it in opposite orders, each by more than any stated margin, and it's otherwise too close to tell if one is within that margin. Signs are counted likewise. A percentage is null where the mean size is within the margin. Agreement between methods doesn't show that they're right.", "quantities": [{"quantity": "the polar phase's static permittivity normal to the film", "methods_and_checks": ["DFT, for one domain at 0 K, from structures that the learned potential PET-MAD proposed. Each functional has its own relaxations. Against measurements, the static permittivity of stress-free cells in r²SCAN+rVV10 had errors of −31 to +145% (8 values) in HfO2 and its alloys and −11 to +27% (6 values) in ZrO2 and its alloys."], "members": [{"member": "n = 0 (Hf16Zr16O64)", "r²SCAN+rVV10": 22.9, "r²SCAN": 23.4, "PBEsol": 23.7, "LDA": 22.4}, {"member": "n = 1 (Hf15Zr15Y2O63)", "r²SCAN+rVV10": 24.2, "r²SCAN": 24.6, "PBEsol": 25.1, "LDA": 24.3}, {"member": "n = 2 (Hf14Zr14Y4O62)", "r²SCAN+rVV10": 27.7, "r²SCAN": 27.5, "PBEsol": 29.5}], "agreement": {"margin": 0.3, "all methods": {"on_each_member's_sign": {"agree": 3, "disagree": 0}, "on_each_pair's_order": {"agree": 3, "disagree": 0}}, "r²SCAN against r²SCAN+rVV10": {"on_each_member's_sign": {"agree": 3, "disagree": 0}, "on_each_pair's_order": {"agree": 3, "disagree": 0}, "mean_difference": 0.233, "mean_absolute_difference_as_percent_of_the_mean_size": 1.5, "mean_absolute_difference_in_changes_between_members_as_percent_of_their_mean_size": 14.6}, "PBEsol against r²SCAN+rVV10": {"on_each_member's_sign": {"agree": 3, "disagree": 0}, "on_each_pair's_order": {"agree": 3, "disagree": 0}, "mean_difference": 1.17, "mean_absolute_difference_as_percent_of_the_mean_size": 4.7, "mean_absolute_difference_in_changes_between_members_as_percent_of_their_mean_size": 20.8}, "LDA against r²SCAN+rVV10": {"on_each_member's_sign": {"agree": 2, "disagree": 0}, "on_each_pair's_order": {"agree": 1, "disagree": 0}, "mean_difference": -0.2, "mean_absolute_difference_as_percent_of_the_mean_size": 1.3, "mean_absolute_difference_in_changes_between_members_as_percent_of_their_mean_size": 46.2}}}, {"quantity": "the polar phase's e33, in C/m²", "methods_and_checks": ["DFT, for one domain at 0 K, from structures that the learned potential PET-MAD proposed. Each functional has its own relaxations. Signs are for an axis along the polarisation, as counted from the fluorite structure. This quantity wasn't checked against measurements in HfO2 or ZrO2."], "members": [{"member": "n = 0 (Hf16Zr16O64)", "r²SCAN+rVV10": -0.9, "r²SCAN": -0.71, "PBEsol": -0.82, "LDA": -1.05}, {"member": "n = 1 (Hf15Zr15Y2O63)", "r²SCAN+rVV10": -0.91, "r²SCAN": -0.68, "PBEsol": -0.79, "LDA": -1.05}, {"member": "n = 2 (Hf14Zr14Y4O62)", "r²SCAN": -0.08, "PBEsol": -0.14}]}, {"quantity": "the polar phase's d33 with its plane clamped, in pm/V", "methods_and_checks": ["DFT, for one domain at 0 K, from structures that the learned potential PET-MAD proposed. Each functional has its own relaxations. Signs are for an axis along the polarisation, as counted from the fluorite structure. This quantity wasn't checked against measurements in HfO2 or ZrO2."], "members": [{"member": "n = 0 (Hf16Zr16O64)", "r²SCAN+rVV10": -2.13, "r²SCAN": -1.66, "PBEsol": -2.01, "LDA": -2.47}, {"member": "n = 1 (Hf15Zr15Y2O63)", "r²SCAN+rVV10": -2.25, "r²SCAN": -1.68, "PBEsol": -2.04, "LDA": -2.56}, {"member": "n = 2 (Hf14Zr14Y4O62)", "r²SCAN": -0.13, "PBEsol": -0.3}]}, {"quantity": "the tetragonal phase's static permittivity normal to the film, with its fourfold axis along the film's normal", "methods_and_checks": ["DFT, for one domain at 0 K, from structures that the learned potential PET-MAD proposed. Each functional has its own relaxations. Against measurements, the static permittivity of stress-free cells in r²SCAN+rVV10 had errors of −31 to +145% (8 values) in HfO2 and its alloys and −11 to +27% (6 values) in ZrO2 and its alloys."], "members": [{"member": "n = 0 (Hf16Zr16O64)", "r²SCAN+rVV10": 17.3, "r²SCAN": 17.2, "PBEsol": 18.5, "LDA": 18.8}, {"member": "n = 2 (Hf14Zr14Y4O62)", "note": "In r²SCAN and PBEsol the tetragonal cell has distorted with the cell's own period, and only 62 to 76% of the Hf and Zr that could have eight bonds keep them. That can halve its permittivity.", "r²SCAN+rVV10": 23.2, "r²SCAN": 23.3, "PBEsol": 25.1, "LDA": 24.3}], "agreement": {"margin": 0.2, "all methods": {"on_each_member's_sign": {"agree": 2, "disagree": 0}, "on_each_pair's_order": {"agree": 1, "disagree": 0}}, "r²SCAN against r²SCAN+rVV10": {"on_each_member's_sign": {"agree": 2, "disagree": 0}, "on_each_pair's_order": {"agree": 1, "disagree": 0}, "mean_difference": 0.0, "mean_absolute_difference_as_percent_of_the_mean_size": 0.5, "mean_absolute_difference_in_changes_between_members_as_percent_of_their_mean_size": 3.4}, "PBEsol against r²SCAN+rVV10": {"on_each_member's_sign": {"agree": 2, "disagree": 0}, "on_each_pair's_order": {"agree": 1, "disagree": 0}, "mean_difference": 1.55, "mean_absolute_difference_as_percent_of_the_mean_size": 7.7, "mean_absolute_difference_in_changes_between_members_as_percent_of_their_mean_size": 11.9}, "LDA against r²SCAN+rVV10": {"on_each_member's_sign": {"agree": 2, "disagree": 0}, "on_each_pair's_order": {"agree": 1, "disagree": 0}, "mean_difference": 1.3, "mean_absolute_difference_as_percent_of_the_mean_size": 6.4, "mean_absolute_difference_in_changes_between_members_as_percent_of_their_mean_size": 6.8}}}, {"quantity": "the monoclinic phase's static permittivity normal to the film, with its long axis (when stress-free) along the film's normal and its twofold axis in the film's plane", "methods_and_checks": ["DFT, for one domain at 0 K, from structures that the learned potential PET-MAD proposed. Each functional has its own relaxations. Against measurements, the static permittivity of stress-free cells in r²SCAN+rVV10 had errors of −31 to +145% (8 values) in HfO2 and its alloys and −11 to +27% (6 values) in ZrO2 and its alloys."], "members": [{"member": "n = 0 (Hf16Zr16O64)", "r²SCAN+rVV10": 15.1, "r²SCAN": 15.4, "PBEsol": 15.6, "LDA": 14.9}, {"member": "n = 1 (Hf15Zr15Y2O63)", "r²SCAN+rVV10": 15.2, "r²SCAN": 15.5, "PBEsol": 15.8, "LDA": 15.0}, {"member": "n = 2 (Hf14Zr14Y4O62)", "r²SCAN+rVV10": 15.5, "r²SCAN": 15.8, "PBEsol": 16.2, "LDA": 15.4}], "agreement": {"margin": 0.2, "all methods": {"on_each_member's_sign": {"agree": 3, "disagree": 0}, "on_each_pair's_order": {"agree": 2, "disagree": 0, "too_close_to_tell": 1}}, "r²SCAN against r²SCAN+rVV10": {"on_each_member's_sign": {"agree": 3, "disagree": 0}, "on_each_pair's_order": {"agree": 2, "disagree": 0, "too_close_to_tell": 1}, "mean_difference": 0.3, "mean_absolute_difference_as_percent_of_the_mean_size": 2.0, "mean_absolute_difference_in_changes_between_members_as_percent_of_their_mean_size": 0.0}, "PBEsol against r²SCAN+rVV10": {"on_each_member's_sign": {"agree": 3, "disagree": 0}, "on_each_pair's_order": {"agree": 2, "disagree": 0, "too_close_to_tell": 1}, "mean_difference": 0.6, "mean_absolute_difference_as_percent_of_the_mean_size": 3.9, "mean_absolute_difference_in_changes_between_members_as_percent_of_their_mean_size": 50.0}, "LDA against r²SCAN+rVV10": {"on_each_member's_sign": {"agree": 3, "disagree": 0}, "on_each_pair's_order": {"agree": 2, "disagree": 0, "too_close_to_tell": 1}, "mean_difference": -0.167, "mean_absolute_difference_as_percent_of_the_mean_size": 1.1, "mean_absolute_difference_in_changes_between_members_as_percent_of_their_mean_size": 25.0}}}]}